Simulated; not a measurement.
{"formula": "In3Ga8Sn", "space_group": "R3m", "property": "Mössbauer parameters", "of": {"nucleus": "119Sn"}, "method": {"name": "r²SCAN", "program": "dft", "known_error": "In our tests its isomer shifts missed 27 measured ones by 0.12 mm/s on average, and its splittings were typically a quarter off, and too large for tin(II)."}, "notes": ["The parameters are for atoms at rest. Velocities are for the γ ray of 23.87 keV. The splitting has the sign of eQVzz, for the excited level's tabulated quadrupole moment Q of −132 mb (Stone, IAEA, INDC(NDS)-0833, 2021).", "The isomer shift is against CaSnO₃ or SnO₂, from the density at the nucleus by a straight line that is fitted to the measured shifts of 27 sites. How well it ranks similar crystals hasn't been tested.", "Spin–orbit coupling is left out, which can move the gradients at and beside In and Sn. In our tests it moved some heavy elements' by next to nothing, and Bi's in Bi₂Se₃ by over half.", "The remaining notes are on the crystal's structure and ground state.", "r²SCAN puts grey tin, the reference for Sn, about 0.1 eV per atom too far below white tin, the metal (against the real difference in Mehl et al., arXiv:2010.07168). So a metal's formation energy can be about 0.1 eV too high for each Sn atom, as our fit to measured intermetallics also finds, with a wide scatter. That changes its energy above the hull only where elemental Sn is a competing phase."], "values": {"sites": {"Sn": {"isomer_shift_mm_per_s": 3.02, "quadrupole_splitting_mm_per_s": -0.1, "Vzz_1e21_V_per_m2": 1.15, "asymmetry": 0, "Vzz_axis": "along c"}}}, "structure": {"cell": {"a": 5.455, "c": 29.676}, "sites": [["In", "3a", 0, 0, 0], ["In", "3a", 0, 0, 0.1237], ["In", "3a", 0, 0, 0.497], ["Ga", "3a", 0, 0, 0.3133], ["Ga", "3a", 0, 0, 0.8136], ["Ga", "9b", 0.1674, 0.8326, 0.3956], ["Ga", "9b", 0.1671, 0.8329, 0.8955], ["Sn", "3a", 0, 0, 0.6186]], "relaxed_in": "r²SCAN", "starting_structure": "a calculated one from the Alexandria database"}, "ground_state": {"method": "r²SCAN", "program": "dft", "energy_above_hull_meV_per_atom": 156, "magnetic_order": "none"}, "notes_on_the_results": {"notes": ["At Sn, a coarser mesh of k-points changes the quadrupole splitting by 0.01 mm/s.", "By Löwdin's projections, Sn's valence shell holds 1.62 s and 2.03 p electrons, of which the p orbital along the axis of Vzz holds 0.67 electrons, and the two across it 0.68 each on average. These counts move charge from anions to cations, so they compare only between sites with like neighbours, and to about 0.03 electron. In our tests an imbalance of under 0.2 electron followed the gradient poorly. In a few test crystals an s electron was worth about +3.6 mm/s of shift, and a p electron −0.4.", "The remaining notes are on the crystal's structure and ground state.", "Started from a learned potential's guess instead, DFT relaxes the crystal into another form, with space group R3m and 21.78 Å³ per atom, which is 10 meV per atom lower, and which the energy above the hull doesn't count."]}, "run_times": {"this_property": ["r²SCAN single point with electric field gradients (12 atoms, 864 k-points): 34 s on 16 vCPUs (Intel Xeon).", "r²SCAN single point with electric field gradients (12 atoms, 392 k-points): 59 s on 4 vCPUs (Intel Xeon).", "r²SCAN single point (12 atoms, 392 k-points): 55 s on 4 vCPUs (Intel Xeon).", "Together these used 17 vCPU-minutes."]}}